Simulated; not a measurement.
{"formula": "TaPtCuZn", "space_group": "F-43m", "property": "plasma frequency and Fermi velocity", "method": {"name": "r²SCAN", "program": "The DFT code and BoltzTraP2 26.3.1", "known_error": "In our tests on 28 metals, its plasma frequencies missed the measured ones by 13% in the median and were mostly too high, most of all in the magnets Fe and FeSn, at 1.7 and 2.6 times the measured."}, "notes": ["BoltzTraP2 interpolated the bands from 120 irreducible k-points. The sums over the Fermi surface are at 300 K, without spin–orbit coupling. The plasma frequency is Drude's, unscreened. All electrons are taken to have one mean free path λ, which isn't calculated. Correlations that make electrons heavier are left out."], "values": {"plasma_frequency_eV": 2.03, "rms_fermi_velocity_1e5_m_per_s": 2.83, "resistivity_times_mean_free_path_1e-16_ohm_m2": 37.0}, "structure": {"cell": {"a": 6.165}, "sites": [["Ta", "4a", 0, 0, 0], ["Pt", "4c", 0.25, 0.25, 0.25], ["Cu", "4d", 0.75, 0.75, 0.75], ["Zn", "4b", 0.5, 0.5, 0.5]], "relaxed_in": "r²SCAN", "starting_structure": "a calculated one from the Open Quantum Materials Database"}, "ground_state": {"method": "r²SCAN", "program": "dft", "energy_above_hull_meV_per_atom": 64, "magnetic_order": "none"}, "notes_on_the_results": {"notes": ["On their own k-mesh, these sums have 0.29 states per eV and atom at the Fermi level."]}, "run_times": {"this_property": ["r²SCAN single point with band energies, 3 runs (4 atoms, 9×9×9 k-mesh): from 10 s (bands at 56 k-points) to 24 s (bands at 320 k-points) on 4 vCPUs (AMD EPYC), summing to 46 s.", "BoltzTraP2, band interpolation and Boltzmann transport, 2 runs (4 atoms, 3 bands): 5 s (56 irreducible k-points) and 5 s (120 irreducible k-points) on 4 vCPUs (AMD EPYC).", "Together these used 3.7 vCPU-minutes."]}}